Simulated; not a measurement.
{"formula": "BAs", "space_group": "F-43m", "property": "the elastic constants, and the bulk, shear and Young's moduli", "method": {"name": "small strains, starting from the crystal as relaxed in PBE+D3", "program": "our DFT code", "run_in": "PBE+D3", "as_run": ["Our DFT code strained the relaxed crystal, in PBE+D3."], "in_general": "The cell is strained slightly along each independent direction, its atoms are relaxed, and the elastic constants are read from the stresses, in the ground state's own method and magnetic order. The moduli are Hill's means for a dense polycrystal at 0 K. They say how a perfect crystal gives at first, and nothing of when it yields or breaks. Our DFT code, VASP or ABINIT gives the forces and stresses, and our own scripts fit the constants to them. Outside our DFT code they also relax the atoms, and they correct VASP's stress for its cutoff."}, "notes": ["Our DFT code strained the relaxed crystal, in PBE+D3."], "structure": {"cell": {"a": 4.764}, "sites": [["B", "4a", 0, 0, 0], ["As", "4c", 0.25, 0.25, 0.25]], "relaxed_in": "PBE+D3", "starting_structure": "a measured one from the Crystallography Open Database"}, "values": {"bulk_modulus_in_GPa": 139, "shear_modulus_in_GPa": 131, "Young's_modulus_in_GPa": 300}, "notes_on_the_results": {"notes": ["Elastic constants in GPa (atoms relaxed under strains of about 1%): C₁₁ = 278, C₁₂ = 69.9, C₄₄ = 153.", "A polycrystal, by Hill's mean: bulk modulus 139 GPa, shear modulus 131 GPa, Young's modulus 300 GPa, Poisson's ratio 0.14."]}, "run_times": {"this_calculation": ["Our DFT code, PBE+D3 relaxation in a fixed cell for the elastic constants, 2 runs (2 atoms, 9×9×9 k-mesh, 3 steps): 4 to 10 s each on 4 vCPUs (Intel Xeon)."]}}